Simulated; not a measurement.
{"material": "Pd(111) on Hf-ended SrHfO₃(101) (orthorhombic perovskite structure)", "family": "metal films on oxides and halides", "design": {"metal": "Pd(111)", "substrate": "SrHfO3(101):Hf"}, "interface": "Pd(111) on Hf-ended SrHfO₃(101) (orthorhombic perovskite structure)", "metal_structure": "fcc", "model": "A clean film on a clean face, at 0 K. It is strained to a common cell with at least six of its atoms to a layer, and never to a smaller one or a multiple of that, even where the two lattices match, so it usually meets the face at many different sites. The work of adhesion is the work to part them, or twice the metal's surface energy if that is less. The contact angle follows from it by the Young–Dupré equation.", "method": "r²SCAN+rVV10 with PAW at 450 eV, in the DFT code. The learned potential PET-MAD searched for the face's reconstruction and the film's placing, and DFT relaxed the lowest that it found, with the ceramic's lower half held and the film's outer layers rigid. There is no dipole correction. Each material's crystal and surface energy, and an insulator's band edges, were calculated once beforehand, and aren't among this design's timed runs.", "check_against_measurements": {"summary": "The work of adhesion was compared with published wetting, mostly read at second hand (Harding 1970, Ogino 1973, Li 1992, Gladkikh 2015, and others). Nearly all is of liquid drops, whose works were divided by 0.78, the median ratio of the liquids' measured tensions to the calculated surface energies. On 46 pairs, changes were 0.73 J/m² off, against 0.84 for predicting none, but changes of substrate alone were no better than predicting none, and Fe, Co and Ni on silica came out about 1 J/m² too low. So the least change is supported only for a change of metal. A single contact angle, fitted to all pairs, does better, at 0.60. Pairs that reacted in the laboratory were left out, though some are allowed here, such as Ti on MgO. The angle was not scored, and the height and the barrier are unchecked. Three pairs that were found later, on Y₂O₃ and BaTiO₃, were missed by 0.4 to 0.6 J/m², and leave those figures nearly as they are. Only 16 of the listed crystals were compared, so the rest are unchecked, as are films of Sb, Bi and compounds.", "properties": {"work of adhesion": {"bar": "missed, with an error in a change of 0.73 J/m² where at most 0.45 was allowed, and 73% of signs right where 80% were needed", "least_change_taken_as_resolved": "0.8 J/m²"}}, "failed": {"a work of adhesion's change between two substrates": "an error in a change of 0.68 J/m², against a bar of 0.45 and 0.60 for predicting no change"}}, "warnings": ["This face's ending names its highest atoms, or an ionic crystal's highest cation, which needn't make up its whole outer plane."], "work_of_adhesion_J_per_m2": 1.48, "work_to_part_J_per_m2": 1.48, "work_to_part_before_sides_relax_J_per_m2": 1.81, "work_to_part_by_PET_MAD_J_per_m2": 0.98, "contact_angle_degrees": 103, "metal_surface_energy_J_per_m2": 1.89, "ceramic_surface_energy_mean_of_both_faces_J_per_m2": 1.5, "first_layer_above_highest_ceramic_atom_angstrom": 2.16, "first_layer_to_nearest_ceramic_atom": {"Pd–O": {"least_angstrom": 2.13, "mean_angstrom": 2.78}, "Pd–Hf": {"least_angstrom": 2.7, "mean_angstrom": 3.02}, "Pd–Sr": {"least_angstrom": 4.39, "mean_angstrom": 4.74}}, "in_the_top_angstrom_of_a_cell_of_the_bare_face": "8 O and 4 Hf", "area_angstrom2": 132.8, "film_principal_strains": [0.0236, -0.0581], "angle_as_laid_between_film_shortest_in_plane_bond_and_face_shortest_repeat_degrees": 0.0, "k_mesh": [3, 2, 1], "electron_barrier_with_HSE06_edges_eV": 3.31, "ceramic_HSE06_gap_on_its_mesh_eV": 5.88, "barrier_range_over_the_middle_atoms_eV": 0.19, "barrier_definition": "The bulk's HSE06 conduction edge, lined up on the electrostatic potential at the slab's middle atoms, less the slab's r²SCAN+rVV10 Fermi level. The range is the span of those atoms' line-ups. That span is between single sites of a thin, relaxed slab, and isn't the mean's error. In 173 test designs the innermost atoms alone moved the mean by at most about 0.25 eV.", "bulk_HSE06_and_r2SCAN_edges_seconds_on_16_CPUs": 79, "crystals": ["SrHfO₃ is indexed in Pnma, with a = 5.781 Å, b = 8.139 Å, c = 5.754 Å, as DFT relaxed it. It started from the Materials Project's entry mp-3378, which PET-MAD relaxed first."], "structure_relaxed_by_PET_MAD": {"cell_angstrom": [[0.0, -8.139, 0.0], [16.313, 0.0, 0.0], [0.0, 0.0, 30.547]], "elements": ["O", "O", "O", "O", "O", "O", "O", "O", "Hf", "Hf", "Hf", "Hf", "Hf", "Hf", "Hf", "Hf", "O", "O", "O", "O", "O", "O", "O", "O", "Sr", "Sr", "Sr", "Sr", "O", "O", "O", "O", "O", "O", "O", "O", "Sr", "Sr", "Sr", "Sr", "O", "O", "O", "O", "O", "O", "O", "O", "Hf", "Hf", "Hf", "Hf", "Hf", "Hf", "Hf", "Hf", "O", "O", "O", "O", "O", "O", "O", "O", "Sr", "Sr", "Sr", "Sr", "O", "O", "O", "O", "O", "O", "O", "O", "Sr", "Sr", "Sr", "Sr", "O", "O", "O", "O", "O", "O", "O", "O", "Hf", "Hf", "Hf", "Hf", "Hf", "Hf", "Hf", "Hf", "O", "O", "O", "O", "O", "O", "O", "O", "Sr", "Sr", "Sr", "Sr", "O", "O", "O", "O", "O", "O", "O", "O", "Sr", "Sr", "Sr", "Sr", "Pd", "Pd", "Pd", "Pd", "Pd", "Pd", "Pd", "Pd", "Pd", "Pd", "Pd", "Pd", "Pd", "Pd", "Pd", "Pd", "Pd", "Pd", "Pd", "Pd", "Pd", "Pd", "Pd", "Pd", "Pd", "Pd", "Pd", "Pd", "Pd", "Pd", "Pd", "Pd", "Pd", "Pd", "Pd", "Pd", "Pd", "Pd", "Pd", "Pd", "Pd", "Pd", "Pd", "Pd", "Pd", "Pd", "Pd", "Pd", "Pd", "Pd", "Pd", "Pd", "Pd", "Pd", "Pd", "Pd", "Pd", "Pd", "Pd", "Pd", "Pd", "Pd", "Pd", "Pd", "Pd", "Pd", "Pd", "Pd", "Pd", "Pd", "Pd", "Pd", "Pd", "Pd", "Pd", "Pd", "Pd", "Pd", "Pd", "Pd", "Pd", "Pd", "Pd", "Pd"], "positions_angstrom": [[9.889, -2.027, 15.953], [2.2, -2.002, 15.964], [12.224, -3.825, 15.913], [4.161, -4.366, 15.951], [12.218, -8.326, 15.882], [4.169, -7.922, 15.891], [14.228, -6.144, 15.917], [6.517, -6.119, 15.89], [10.16, 0.005, 15.652], [2.077, 0.052, 15.693], [14.313, -8.214, 15.697], [6.226, -8.175, 15.635], [14.316, -4.046, 15.714], [6.21, -4.056, 15.65], [10.174, -4.066, 15.659], [2.069, -4.08, 15.712], [14.369, -2.061, 15.256], [6.08, -2.048, 15.278], [8.191, -0.036, 15.137], [0.041, -0.03, 15.405], [8.188, -4.04, 15.175], [0.04, -4.043, 15.368], [10.244, -6.097, 15.299], [1.985, -6.084, 15.279], [12.236, -6.136, 13.781], [4.055, -6.095, 13.831], [-0.072, -6.107, 13.795], [8.132, -6.098, 13.733], [10.508, -3.748, 13.676], [2.362, -3.741, 13.718], [10.527, -0.313, 13.672], [2.343, -0.281, 13.7], [14.039, -7.874, 13.698], [5.845, -7.84, 13.664], [14.025, -4.391, 13.711], [5.854, -4.376, 13.673], [8.297, -2.048, 13.65], [0.14, -2.038, 13.717], [12.388, -2.05, 13.699], [4.212, -2.01, 13.61], [14.543, -2.042, 12.005], [6.364, -2.034, 11.987], [8.203, -4.346, 11.855], [0.049, -4.365, 11.901], [8.204, -7.858, 11.852], [0.048, -7.839, 11.886], [10.569, -6.104, 11.868], [2.424, -6.097, 11.87], [14.325, -0.019, 11.634], [6.165, -0.005, 11.623], [10.247, -0.012, 11.628], [2.083, 0.002, 11.637], [10.249, -4.062, 11.628], [2.085, -4.062, 11.643], [14.324, -4.064, 11.64], [6.163, -4.062, 11.625], [9.926, -2.035, 11.371], [1.751, -2.031, 11.407], [12.289, -0.267, 11.355], [4.118, -0.286, 11.364], [12.29, -3.799, 11.364], [4.118, -3.78, 11.37], [14.11, -6.108, 11.306], [5.957, -6.102, 11.274], [16.295, -6.105, 9.743], [8.139, -6.105, 9.743], [12.169, -6.105, 9.701], [4.013, -6.105, 9.701], [14.565, -3.755, 9.592], [6.409, -3.755, 9.592], [14.565, -0.316, 9.592], [6.409, -0.316, 9.592], [10.022, -7.838, 9.585], [1.866, -7.838, 9.585], [10.022, -4.372, 9.586], [1.866, -4.372, 9.586], [12.403, -2.035, 9.549], [4.247, -2.035, 9.549], [8.297, -2.035, 9.475], [0.141, -2.035, 9.475], [10.555, -2.035, 7.832], [2.399, -2.035, 7.832], [12.292, -4.447, 7.738], [4.136, -4.447, 7.738], [12.293, -7.763, 7.739], [4.136, -7.763, 7.739], [14.728, -6.105, 7.79], [6.572, -6.105, 7.79], [10.256, -8.119, 7.498], [2.1, -8.119, 7.498], [10.256, -4.092, 7.498], [2.1, -4.092, 7.498], [14.327, -0.013, 7.513], [6.171, -0.013, 7.513], [14.327, -4.058, 7.513], [6.171, -4.058, 7.513], [13.905, -2.035, 7.35], [5.749, -2.035, 7.35], [8.219, -0.373, 7.348], [0.062, -0.373, 7.348], [8.219, -3.698, 7.348], [0.062, -3.698, 7.348], [9.945, -6.105, 7.154], [1.788, -6.105, 7.154], [12.31, -6.105, 5.717], [4.154, -6.105, 5.717], [16.077, -6.105, 5.688], [7.92, -6.105, 5.688], [10.437, -3.724, 5.5], [2.281, -3.724, 5.5], [10.438, -0.348, 5.5], [2.281, -0.348, 5.5], [14.201, -7.808, 5.519], [6.045, -7.808, 5.519], [14.201, -4.402, 5.519], [6.045, -4.402, 5.519], [8.526, -2.035, 5.574], [0.37, -2.035, 5.574], [12.217, -2.036, 5.59], [4.061, -2.036, 5.59], [9.414, -10.107, 18.034], [9.329, -4.693, 18.26], [11.782, -3.158, 18.038], [9.331, -7.362, 18.255], [11.657, -5.824, 18.268], [14.07, -4.221, 18.418], [16.332, -2.752, 18.251], [11.768, -8.499, 18.04], [14.054, -6.851, 18.13], [16.36, -5.441, 18.262], [18.634, -3.963, 18.416], [21.035, -2.341, 18.265], [14.065, -9.67, 18.209], [16.353, -8.164, 18.14], [18.635, -6.655, 18.221], [20.923, -5.03, 18.028], [7.054, -3.484, 18.272], [18.641, -9.475, 18.112], [20.936, -7.808, 18.016], [6.983, -6.194, 17.982], [7.057, -8.927, 18.263], [7.852, -10.333, 20.519], [7.783, -4.941, 20.503], [10.162, -3.346, 20.452], [7.8, -7.611, 20.521], [10.141, -6.072, 20.554], [12.454, -4.533, 20.559], [14.812, -2.924, 20.591], [10.153, -8.789, 20.432], [12.475, -7.263, 20.471], [14.802, -5.694, 20.571], [17.115, -4.146, 20.587], [19.481, -2.584, 20.569], [12.458, -9.966, 20.432], [14.808, -8.376, 20.473], [17.138, -6.866, 20.513], [19.475, -5.338, 20.559], [21.784, -3.783, 20.502], [17.145, -9.553, 20.491], [19.465, -8.052, 20.437], [21.774, -6.487, 20.326], [21.81, -9.176, 20.508], [6.273, -2.429, 22.8], [6.273, -5.142, 22.8], [8.604, -3.592, 22.8], [6.273, -7.855, 22.8], [8.604, -6.305, 22.8], [10.934, -4.754, 22.8], [13.264, -3.204, 22.8], [8.604, -9.018, 22.8], [10.934, -7.467, 22.8], [13.264, -5.917, 22.8], [15.595, -4.367, 22.8], [17.925, -2.816, 22.8], [10.934, -10.18, 22.8], [13.264, -8.63, 22.8], [15.595, -7.08, 22.8], [17.925, -5.53, 22.8], [20.255, -3.979, 22.8], [15.595, -9.793, 22.8], [17.925, -8.243, 22.8], [20.255, -6.692, 22.8], [20.255, -9.405, 22.8], [9.38, -10.31, 25.047], [9.38, -4.884, 25.047], [11.711, -3.333, 25.047], [9.38, -7.597, 25.047], [11.711, -6.046, 25.047], [14.041, -4.496, 25.047], [16.371, -2.946, 25.047], [11.711, -8.759, 25.047], [14.041, -7.209, 25.047], [16.371, -5.659, 25.047], [18.702, -4.108, 25.047], [21.032, -2.558, 25.047], [14.041, -9.922, 25.047], [16.371, -8.372, 25.047], [18.702, -6.821, 25.047], [21.032, -5.271, 25.047], [7.05, -3.721, 25.047], [18.702, -9.534, 25.047], [21.032, -7.984, 25.047], [7.05, -6.434, 25.047], [7.05, -9.147, 25.047]]}, "structure_relaxed_by_DFT": {"cell_angstrom": [[0.0, -8.139, 0.0], [16.313, 0.0, 0.0], [0.0, 0.0, 30.547]], "elements": ["O", "O", "O", "O", "O", "O", "O", "O", "Hf", "Hf", "Hf", "Hf", "Hf", "Hf", "Hf", "Hf", "O", "O", "O", "O", "O", "O", "O", "O", "Sr", "Sr", "Sr", "Sr", "O", "O", "O", "O", "O", "O", "O", "O", "Sr", "Sr", "Sr", "Sr", "O", "O", "O", "O", "O", "O", "O", "O", "Hf", "Hf", "Hf", "Hf", "Hf", "Hf", "Hf", "Hf", "O", "O", "O", "O", "O", "O", "O", "O", "Sr", "Sr", "Sr", "Sr", "O", "O", "O", "O", "O", "O", "O", "O", "Sr", "Sr", "Sr", "Sr", "O", "O", "O", "O", "O", "O", "O", "O", "Hf", "Hf", "Hf", "Hf", "Hf", "Hf", "Hf", "Hf", "O", "O", "O", "O", "O", "O", "O", "O", "Sr", "Sr", "Sr", "Sr", "O", "O", "O", "O", "O", "O", "O", "O", "Sr", "Sr", "Sr", "Sr", "Pd", "Pd", "Pd", "Pd", "Pd", "Pd", "Pd", "Pd", "Pd", "Pd", "Pd", "Pd", "Pd", "Pd", "Pd", "Pd", "Pd", "Pd", "Pd", "Pd", "Pd", "Pd", "Pd", "Pd", "Pd", "Pd", "Pd", "Pd", "Pd", "Pd", "Pd", "Pd", "Pd", "Pd", "Pd", "Pd", "Pd", "Pd", "Pd", "Pd", "Pd", "Pd", "Pd", "Pd", "Pd", "Pd", "Pd", "Pd", "Pd", "Pd", "Pd", "Pd", "Pd", "Pd", "Pd", "Pd", "Pd", "Pd", "Pd", "Pd", "Pd", "Pd", "Pd", "Pd", "Pd", "Pd", "Pd", "Pd", "Pd", "Pd", "Pd", "Pd", "Pd", "Pd", "Pd", "Pd", "Pd", "Pd", "Pd", "Pd", "Pd", "Pd", "Pd", "Pd"], "positions_angstrom": [[9.933, -2.029, 15.973], [2.211, -2.004, 15.959], [12.234, -3.858, 15.871], [4.166, -4.358, 15.917], [12.224, -8.287, 15.876], [4.175, -7.913, 15.88], [14.27, -6.13, 15.898], [6.517, -6.111, 15.899], [10.162, 0.003, 15.612], [2.093, 0.048, 15.648], [14.312, -8.207, 15.652], [6.233, -8.169, 15.6], [14.32, -4.035, 15.664], [6.217, -4.04, 15.617], [10.179, -4.071, 15.625], [2.083, -4.073, 15.665], [14.36, -2.051, 15.207], [6.083, -2.039, 15.251], [8.197, -0.043, 15.105], [0.048, -0.036, 15.4], [8.194, -4.027, 15.153], [0.05, -4.025, 15.357], [10.229, -6.1, 15.275], [1.991, -6.085, 15.25], [12.238, -6.125, 13.766], [4.06, -6.092, 13.796], [-0.08, -6.106, 13.784], [8.114, -6.093, 13.715], [10.511, -3.725, 13.664], [2.37, -3.723, 13.699], [10.538, -0.345, 13.66], [2.346, -0.303, 13.684], [14.043, -7.847, 13.683], [5.846, -7.81, 13.654], [14.039, -4.406, 13.693], [5.859, -4.393, 13.665], [8.32, -2.048, 13.617], [0.155, -2.031, 13.686], [12.394, -2.052, 13.642], [4.222, -2.011, 13.571], [14.548, -2.04, 12.002], [6.366, -2.033, 11.993], [8.207, -4.332, 11.857], [0.054, -4.357, 11.903], [8.208, -7.87, 11.857], [0.051, -7.848, 11.893], [10.555, -6.105, 11.882], [2.413, -6.098, 11.87], [14.332, -0.017, 11.613], [6.173, -0.006, 11.607], [10.248, -0.01, 11.609], [2.083, 0.004, 11.614], [10.249, -4.063, 11.609], [2.086, -4.064, 11.62], [14.334, -4.061, 11.618], [6.17, -4.058, 11.607], [9.94, -2.035, 11.368], [1.761, -2.031, 11.403], [12.294, -0.266, 11.371], [4.123, -0.282, 11.377], [12.294, -3.799, 11.383], [4.124, -3.784, 11.38], [14.117, -6.107, 11.308], [5.963, -6.102, 11.287], [16.295, -6.105, 9.743], [8.139, -6.105, 9.743], [12.169, -6.105, 9.701], [4.013, -6.105, 9.701], [14.565, -3.755, 9.592], [6.409, -3.755, 9.592], [14.565, -0.316, 9.592], [6.409, -0.316, 9.592], [10.022, -7.838, 9.585], [1.866, -7.838, 9.585], [10.022, -4.372, 9.586], [1.866, -4.372, 9.586], [12.403, -2.035, 9.549], [4.247, -2.035, 9.549], [8.297, -2.035, 9.475], [0.141, -2.035, 9.475], [10.555, -2.035, 7.832], [2.399, -2.035, 7.832], [12.292, -4.447, 7.738], [4.136, -4.447, 7.738], [12.293, -7.763, 7.739], [4.136, -7.763, 7.739], [14.728, -6.105, 7.79], [6.572, -6.105, 7.79], [10.256, -8.119, 7.498], [2.1, -8.119, 7.498], [10.256, -4.092, 7.498], [2.1, -4.092, 7.498], [14.327, -0.013, 7.513], [6.171, -0.013, 7.513], [14.327, -4.058, 7.513], [6.171, -4.058, 7.513], [13.905, -2.035, 7.35], [5.749, -2.035, 7.35], [8.219, -0.373, 7.348], [0.062, -0.373, 7.348], [8.219, -3.698, 7.348], [0.062, -3.698, 7.348], [9.945, -6.105, 7.154], [1.788, -6.105, 7.154], [12.31, -6.105, 5.717], [4.154, -6.105, 5.717], [16.077, -6.105, 5.688], [7.92, -6.105, 5.688], [10.437, -3.724, 5.5], [2.281, -3.724, 5.5], [10.438, -0.348, 5.5], [2.281, -0.348, 5.5], [14.201, -7.808, 5.519], [6.045, -7.808, 5.519], [14.201, -4.402, 5.519], [6.045, -4.402, 5.519], [8.526, -2.035, 5.574], [0.37, -2.035, 5.574], [12.217, -2.036, 5.59], [4.061, -2.036, 5.59], [9.398, -10.076, 18.031], [9.345, -4.655, 18.229], [11.784, -3.093, 18.015], [9.357, -7.334, 18.201], [11.679, -5.776, 18.179], [14.067, -4.198, 18.347], [16.346, -2.716, 18.155], [11.776, -8.464, 18.033], [14.064, -6.835, 18.091], [16.36, -5.4, 18.166], [18.644, -3.924, 18.353], [21.035, -2.325, 18.166], [14.081, -9.638, 18.152], [16.369, -8.126, 18.057], [18.647, -6.609, 18.166], [20.944, -5.014, 18.01], [7.054, -3.457, 18.237], [18.665, -9.418, 18.103], [20.956, -7.772, 18.009], [7.01, -6.167, 17.978], [7.048, -8.909, 18.207], [7.851, -10.316, 20.463], [7.781, -4.937, 20.449], [10.165, -3.332, 20.41], [7.805, -7.599, 20.451], [10.148, -6.059, 20.485], [12.452, -4.522, 20.486], [14.815, -2.918, 20.512], [10.158, -8.772, 20.376], [12.477, -7.241, 20.414], [14.798, -5.685, 20.498], [17.101, -4.143, 20.506], [19.479, -2.573, 20.498], [12.465, -9.954, 20.383], [14.814, -8.365, 20.405], [17.125, -6.858, 20.435], [19.461, -5.326, 20.495], [21.772, -3.773, 20.438], [17.136, -9.551, 20.433], [19.454, -8.036, 20.389], [21.768, -6.476, 20.283], [21.799, -9.174, 20.441], [6.271, -2.449, 22.722], [6.271, -5.162, 22.722], [8.601, -3.612, 22.722], [6.271, -7.875, 22.722], [8.601, -6.325, 22.722], [10.931, -4.774, 22.722], [13.262, -3.224, 22.722], [8.601, -9.038, 22.722], [10.931, -7.487, 22.722], [13.262, -5.937, 22.722], [15.592, -4.387, 22.722], [17.922, -2.836, 22.722], [10.931, -10.2, 22.722], [13.262, -8.65, 22.722], [15.592, -7.1, 22.722], [17.922, -5.55, 22.722], [20.253, -3.999, 22.722], [15.592, -9.813, 22.722], [17.922, -8.263, 22.722], [20.253, -6.712, 22.722], [20.253, -9.425, 22.722], [9.378, -10.33, 24.969], [9.378, -4.904, 24.969], [11.708, -3.353, 24.969], [9.378, -7.617, 24.969], [11.708, -6.066, 24.969], [14.038, -4.516, 24.969], [16.369, -2.966, 24.969], [11.708, -8.779, 24.969], [14.038, -7.229, 24.969], [16.369, -5.679, 24.969], [18.699, -4.128, 24.969], [21.03, -2.578, 24.969], [14.038, -9.942, 24.969], [16.369, -8.392, 24.969], [18.699, -6.841, 24.969], [21.03, -5.291, 24.969], [7.047, -3.741, 24.969], [18.699, -9.554, 24.969], [21.03, -8.004, 24.969], [7.047, -6.454, 24.969], [7.047, -9.167, 24.969]]}, "run_times": ["search of a film's placings with PET-MAD (204 atoms): 213 s on 16 vCPUs (AMD EPYC).", "r²SCAN+rVV10 relaxation of a slab, 5 runs (84 to 204 atoms): 68 to 1,290 s each on 16 vCPUs (AMD EPYC, Intel Xeon).", "r²SCAN+rVV10 levels of a slab (204 atoms): 319 s on 16 vCPUs (AMD EPYC)."]}